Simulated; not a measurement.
{"formula": "YNiGa2", "space_group": "Cmcm", "property": "orbital make-up of the electronic states", "method": {"name": "r²SCAN, with Löwdin's projections of the states", "program": "our DFT code", "known_error": "In our tests on 61 crystals, our DFT code and VASP agreed within 0.05 eV on a centre and 1 point on a share nine times in ten, but another choice of orbitals often changes a share by 10 to 60% of itself, and typically moves a centre by 0.1 eV, or by 0.3 for an early metal's d and 0.7 for a metal's p."}, "notes": ["Our DFT code projects the states on free atoms' orbitals, made orthogonal by Löwdin's method, and our own script averages over energy, so counts and shares are approximate.", "A shell's centre is the mean energy of the middle 80% of its filled states, over all its element's atoms, and its marks are the means around their 10% and 90% points. Its count includes its share of the bonds, so a formally empty shell has one too.", "Energies are from the Fermi level, and states are counted down to −12 eV, or −17 for Y 4d, Ga 4s and Ga 4p. A shell may have gaps between its marks, so its centre is a mean and needn't be a level. Weight in a distant band can pull a mark far out, and the centre too.", "Densities of states are of both spins, and are converged to about 5%, except beside narrow peaks and in dips. Those at the Fermi level are averaged over about 0.1 eV, so beside a steep edge they take in its tail.", "The rest of the states lies in shells that aren't named, such as most elements' outer s, or in no orbital, as between the atoms. Most metals' empty p shells aren't projected on, so their neighbours' counts and shares take in part of that weight.", "The d shell of Y is wide enough to take in part of the neighbours' states, so its weight in the filled states and at the Fermi level can be too high.", "The remaining notes are on the crystal's structure and ground state.", "A real form can lie above another if it is made at high pressure or temperature. DFT can also misrank two forms, as r²SCAN puts rutile above anatase, and hcp Co above bcc."], "values": {"filled_shells": {"Y 4d": {"electrons_per_atom": 2.1, "centre_eV": -2.44, "lower_mark_eV": -6.8, "upper_mark_eV": -0.3}, "Ni 3d": {"electrons_per_atom": 8.8, "centre_eV": -2.01, "lower_mark_eV": -3.1, "upper_mark_eV": -1.1}, "Ga 4s": {"electrons_per_atom": 1.1, "centre_eV": -6.66, "lower_mark_eV": -9.2, "upper_mark_eV": -2.6}, "Ga 4p": {"electrons_per_atom": 2.3, "centre_eV": -2.93, "lower_mark_eV": -7.1, "upper_mark_eV": -0.6}}, "states_at_the_fermi_level_per_eV_per_atom": 0.35, "mean_states_per_eV_per_atom_in_ranges_from_the_fermi_level": {"−1.5 to 0 eV": 0.71, "−0.3 to 0 eV": 0.46, "0 to 0.3 eV": 0.29, "0 to 1.5 eV": 0.42}, "shares_at_the_fermi_level_percent": {"Y 4d": 38, "Ga 4p": 33, "Ni 3d": 21, "Ga 4s": 3, "the rest": 6}, "states_at_the_fermi_level_per_eV_per_atom_of_its_element": {"Y 4d": 0.53, "Ni 3d": 0.29, "Ga 4s": 0.019, "Ga 4p": 0.23}}, "structure": {"cell": {"a": 4.063, "b": 10.183, "c": 6.628}, "sites": [["Y", "4c", 0, 0.0684, 0.25], ["Ni", "4c", 0, 0.7879, 0.25], ["Ga", "8f", 0, 0.3504, 0.0551]], "relaxed_in": "r²SCAN", "starting_structure": "a measured one from the Crystallography Open Database"}, "ground_state": {"method": "r²SCAN", "program": "our DFT code", "energy_above_hull_meV_per_atom": 14, "magnetic_order": "none"}, "notes_on_the_results": {"notes": ["Within 1.5 eV of the Fermi level the density of states, per eV and atom and averaged over about 0.1 eV, is highest (1.18) at the lower end of that range. Within 1.5 eV of the Fermi level it is lowest (0.25) at +0.50 eV.", "The remaining notes are on the crystal's structure and ground state.", "The crystal lies 14 meV per atom above another structure of this formula, one built by analogy with a form of SmNiGa₂, in space group Cmmm."]}, "run_times": {"this_property": ["Our DFT code, r²SCAN single point with density of states (8 atoms, 600 k-points, 2,890-point k-mesh for the density of states): 26 s on 16 vCPUs (AMD EPYC)."]}}